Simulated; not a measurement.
{"property": "formation energy and charge levels of a defect in a 2D semiconductor or insulator", "host": "monolayer GeS (puckered)", "formula": "GeS", "defect": "As on a site of Ge", "symbol": "As_Ge", "series": ["Atoms on a site of Ge, in monolayer GeS, with what is put in changing", "Monolayers with As on the site of a cation, with the host changing"], "method": "Plane-wave PAW DFT in our DFT code, on a free-standing monolayer that repeats only in its plane, with no symmetry and no vibrations. r²SCAN+rVV10 made 83 rough relaxations in a cell of 48 sites at one k-point, from different sites, remade bonds, random moves and net spins, and from the lowest neutral shapes among 120 relaxations in a learned potential. The search had no starts from the learned potential PET-MAD. In 3,051 other cases its starts gave a neutral form over 0.1 eV (4% of a typical gap) below the other first starts' in 1.0%, and such a form of another defect in 2.4%. That test covered only neutral states. r²SCAN+rVV10 relaxed the lowest few at each charge in the main cell of 100 sites at Γ, and HSE06, which has no dispersion here, relaxed the lowest few of those, and each charge's shape at the next. r²SCAN+rVV10 also tried HSE06's lowest. rev-vdW-DF2 relaxed only r²SCAN+rVV10's lowest, or failing that HSE06's. Each of these three functionals has its own lattice, which is held. Forces were brought under 0.025 eV/Å. The charges from −2 to +2 were tried. The screened hybrid is a single point on HSE06's structure. It is r²SCAN with a share of exact exchange that follows the sheet's calculated screening, from 12% at short range to 100% at long range. Spin–orbit coupling is only in the values that name it, which are single points with any moment along the normal. Each listed charge's lowest state in the main cell was tested by our DFT code's search for lower electronic states. A charged cell is corrected to a lone defect by our own form of the dielectric-slab correction (after Komsa and others, Phys. Rev. X 4, 031044), with r²SCAN+rVV10's static polarisabilities and the far atoms' potentials.", "lab_check_and_known_error": "This kind missed its lab check for levels, sites and ionisation energies, and passed it for the type of doping. The levels were measured by tunnelling in Mo and W dichalcogenides on substrates, while these sheets are free, and are themselves uncertain by 0.1 to 0.35 eV. With spin–orbit shifts added, HSE06's one-electron levels missed 21 measured depths by 0.30 eV on average (14% of the gap, against a mark of 10%), mostly by being shallower, and ordered 87% of clearly different pairs rightly. Its charge transition levels missed 12 by 0.29 eV (15%), the screened hybrid's by 0.27 (14%), and both ordered only 55% rightly. HSE06 had the measured type of doping in 24 of 26 cases, and the site, shape or spin in 10 of 14, some of them measured on thicker crystals, and two hosts' ionisation energies missed by 3% on average. Before doubtful measurements were set aside those were 25 of 29, 10 of 15 and, for three hosts, 6%. No formation energy was checked against a measurement. In r²SCAN+rVV10, and mostly in Mo and W dichalcogenides, a cell about twice as large moved formation energies and levels by 0.02 eV on average (under 1% of the mean energy or gap), though a shallow carrier's can move by 0.2. In that functional VASP repeated 49 formation energies to 0.02 eV on average (0.7% of their mean size), and 99 levels to under 0.01 eV (0.3% of the gap). In 59 cases from across this kind, a search with three times the starts found an HSE06 state that was over 0.1 eV lower (4% of a typical gap) at 10 of 195 charges, by up to 0.85 eV, though at none in a Mo or W dichalcogenide.", "definitions": "A defect counts as named while its guests stay near their sites and no other atom leaves its own by most of a bond. Other defects of the same atoms, such as swaps, weren't searched in full. Charge transition levels are thermodynamic, between the lowest shapes and spins found at each charge, and include the weakly screened energy of charging a sheet in vacuum. Of the band gaps, only the screened hybrid's and G₀W₀'s have that energy too, so a level just beyond another method's edge (a negative depth) can be inside a free sheet's gap. The screened hybrid's depths can be a few tenths of an eV too large, as its gap is mostly wider than G₀W₀'s and lacks spin–orbit coupling. A substrate or a dielectric would narrow the gap, and make donors and acceptors shallower. A carrier spreads over the cell if its mean weight on the outer half of the atoms is over 60% of that on all. A charge that is only such a carrier isn't counted, and a method that doesn't hold a charge has no value for its levels. A defect that is positive at mid-gap acts as a donor, and one that is negative as an acceptor, while a neutral one may still be a deep trap. There two charges are given where a level lies within 0.1 eV, and a neutral defect's spread carrier counts as given up. The screening length is 2π times the in-plane polarisability. One-electron levels are Kohn–Sham eigenvalues above that method's valence band, aligned by the far atoms with no charge correction. They're among the ten bands on either side of the last filled one, less those that spread over the cell. Without spin or spin–orbit coupling each holds two electrons. HSE06's solid reservoirs have r²SCAN+rVV10's cells, which are scaled to its own minimum unless they hold layers, chains or molecules. In a limit that is rich in one of the host's elements, the monolayer sets the other's, and no further compound is considered. A method in which the monolayer is unstable against its elements has no such limits. Heights count from the bent sheet, and nearest atoms are in Å from the defect's middle, with z along the normal. Moments are Hirshfeld's. A small v is a vacancy.", "notes": ["As_Ge(0) is counted, in r²SCAN+rVV10 and the runs that start from it, with another shape. There: One As lies 0.20 Å outwards and 0.20 Å sideways from a site of Ge, with 2 S at 2.27 Å. From it, that site's other neighbours are 1 S at 2.94 Å. The sheet bends by 0.1 Å across the cell.", "As_Ge(-2) bends or strains the whole cell, so its energy depends on the cell's size.", "As_Ge(-2) fits the model of its charge poorly, so its correction is less sure.", "At the charge +2, r²SCAN+rVV10 didn't hold a further hole at the defect."], "host_values": {"lattice_constants_Å": {"HSE06": [3.543, 4.653], "r²SCAN+rVV10": [3.533, 4.606], "rev-vdW-DF2": [3.67, 4.376]}, "bonds_in_HSE06_Å": {"Ge–S": [2.4, 2.41]}, "band_gap_eV": {"HSE06": 2.46, "screened hybrid": 3.46, "r²SCAN+rVV10": 1.98, "rev-vdW-DF2": 1.65, "r²SCAN+rVV10 with spin–orbit coupling": 1.96, "G₀W₀ from r²SCAN, on HSE06's structure": 3.44}, "valence_band_from_the_vacuum_eV": {"HSE06": -5.59, "screened hybrid": -6.14, "r²SCAN+rVV10": -5.34, "rev-vdW-DF2": -5.16, "r²SCAN+rVV10 with spin–orbit coupling": -5.34}, "static_screening_length_in_r²SCAN+rVV10_Å": 34.8, "carriers_trapped_by_the_perfect_sheet": {"about": "In the same cells and methods, the sheet with no defect was searched for a pair of holes or of electrons that traps itself, from joined atoms and broken bonds, and in HSE06 for a single carrier, from a few distortions. A positive depth means that they are lower trapped than in the band, and a negative one that the state is metastable. No barrier to trapping was calculated, and none of this was checked against a measurement.", "states": [{"carriers": "an electron", "structure_in_HSE06": "No bond is made or broken. The sheet bends by 0.1 Å across the cell. The largest moment is 0.28 μB, on Ge.", "transition": "(0/-1)", "below_the_conduction_band_eV": {"HSE06": -0.33, "screened hybrid": 0.19}}, {"carriers": "two electrons", "structure_in_HSE06": "One S lies 0.87 Å outwards and 0.64 Å sideways from a site of S, with 2 Ge at 2.31 Å. From it, that site's other neighbours are 1 Ge at 3.06 Å. Of the host's atoms, these have drawn apart: Ge–S from 2.41 to 3.12 Å and Ge–S from 2.41 to 3.13 Å. The sheet bends by 0.4 Å across the cell.", "transition": "(0/-2)", "below_the_conduction_band_eV": {"HSE06": -0.29, "screened hybrid": 0.2, "r²SCAN+rVV10": -0.5}}, {"carriers": "a hole", "structure_in_HSE06": "No bond is made or broken. The sheet bends by 0.2 Å across the cell. The largest moment is 0.40 μB, on Ge.", "transition": "(+1/0)", "above_the_valence_band_eV": {"HSE06": -0.45, "screened hybrid": 0.01}}, {"carriers": "two holes", "structure_in_HSE06": "One S lies 0.40 Å outwards and 1.13 Å sideways from a site of S, with 3 Ge at 2.27, 2.50 and 2.58 Å. From it, that site's other neighbours are 1 Ge at 4.03 Å. The sheet bends by 0.5 Å across the cell.", "transition": "(+2/0)", "above_the_valence_band_eV": {"HSE06": -0.61, "screened hybrid": -0.24, "r²SCAN+rVV10": -0.97}}]}, "formation_energy_eV_per_formula_unit": {"HSE06": -0.44, "r²SCAN+rVV10": -0.32, "rev-vdW-DF2": -0.46}}, "formation_energy_when_neutral_eV": {"caution": "Some of these results are doubtful; see the notes after them.", "from solid As (R-3m) and diamond-structure Ge": {"HSE06": 1.33, "r²SCAN+rVV10": 1.31, "rev-vdW-DF2": 1.37}, "on the two limits": "They are lower bounds, since a guest's own compounds with the host's elements may form first, which can raise them by several eV.", "Ge-rich, with As from solid As (R-3m)": {"HSE06": 1.33, "r²SCAN+rVV10": 1.31, "rev-vdW-DF2": 1.37}, "S-rich, with As from solid As (R-3m)": {"HSE06": 0.88, "r²SCAN+rVV10": 0.98, "rev-vdW-DF2": 0.91}, "notes_on_the_results": {"caution": ["At the charge 0, r²SCAN+rVV10 has another shape or spin than HSE06, and rev-vdW-DF2 starts from that."]}}, "charge_with_the_Fermi_level_at_mid_gap": {"HSE06": "+1", "screened hybrid": "+1 or 0", "r²SCAN+rVV10": "+1 or 0", "rev-vdW-DF2": "+1"}, "charges_stable_within_the_gap": {"HSE06": [1, 0, -1], "screened hybrid": [1, 0, -1]}, "charge_transition_levels": [{"transition": "(+1/0)", "caution": "Some of these results are doubtful; see the notes after them.", "from_the_vacuum_eV": {"HSE06": -4.24, "screened hybrid": -4.38, "r²SCAN+rVV10": -4.36, "rev-vdW-DF2": -4.2, "r²SCAN+rVV10 with spin–orbit coupling": -4.36}, "above_the_valence_band_eV": {"HSE06": 1.35, "screened hybrid": 1.76, "r²SCAN+rVV10": 0.98, "rev-vdW-DF2": 0.95, "r²SCAN+rVV10 with spin–orbit coupling": 0.98}, "below_the_conduction_band_eV": {"HSE06": 1.11, "screened hybrid": 1.7, "r²SCAN+rVV10": 1.0, "rev-vdW-DF2": 0.7, "r²SCAN+rVV10 with spin–orbit coupling": 0.98}, "notes_on_the_results": {"caution": ["At the charge 0, r²SCAN+rVV10 has another shape or spin than HSE06, and rev-vdW-DF2 starts from that."]}}, {"transition": "(0/-1)", "caution": "Some of these results are doubtful; see the notes after them.", "from_the_vacuum_eV": {"HSE06": -4.08, "screened hybrid": -4.11, "r²SCAN+rVV10": -4.0, "rev-vdW-DF2": -4.01, "r²SCAN+rVV10 with spin–orbit coupling": -4.0}, "above_the_valence_band_eV": {"HSE06": 1.51, "screened hybrid": 2.04, "r²SCAN+rVV10": 1.33, "rev-vdW-DF2": 1.15, "r²SCAN+rVV10 with spin–orbit coupling": 1.33}, "below_the_conduction_band_eV": {"HSE06": 0.94, "screened hybrid": 1.42, "r²SCAN+rVV10": 0.65, "rev-vdW-DF2": 0.51, "r²SCAN+rVV10 with spin–orbit coupling": 0.62}, "notes_on_the_results": {"caution": ["At the charge 0, r²SCAN+rVV10 has another shape or spin than HSE06, and rev-vdW-DF2 starts from that."]}}, {"transition": "(-1/-2)", "from_the_vacuum_eV": {"HSE06": -2.56, "screened hybrid": -2.64, "r²SCAN+rVV10": -2.61, "rev-vdW-DF2": -2.62, "r²SCAN+rVV10 with spin–orbit coupling": -2.61}, "above_the_valence_band_eV": {"HSE06": 3.03, "screened hybrid": 3.5, "r²SCAN+rVV10": 2.73, "rev-vdW-DF2": 2.54, "r²SCAN+rVV10 with spin–orbit coupling": 2.72}, "below_the_conduction_band_eV": {"HSE06": -0.57, "screened hybrid": -0.04, "r²SCAN+rVV10": -0.75, "rev-vdW-DF2": -0.88, "r²SCAN+rVV10 with spin–orbit coupling": -0.77}, "notes_on_the_results": {"caution": ["In HSE06 and the screened hybrid the perfect sheet's own level for trapped electrons is deeper than this one or within 0.2 eV of it, so in this step the defect holds them little better, if at all."]}}], "agreement_of_the_methods": "HSE06, r²SCAN+rVV10 and rev-vdW-DF2 agree on the sign of the formation energy from the elements, and span 0.06 eV, or 4% of the largest. HSE06, screened hybrid, r²SCAN+rVV10 and rev-vdW-DF2 agree on its charge at mid-gap, though a level lies close to there. From the vacuum, the 4 functionals' (+1/0) levels span 0.18 eV, or 7% of HSE06's gap. From the vacuum, the 4 functionals' (0/-1) levels span 0.11 eV, or 4% of HSE06's gap. From the vacuum, the 4 functionals' (-1/-2) levels span 0.08 eV, or 3% of HSE06's gap.", "states": [{"charge": 1, "method": "HSE06", "net_spin_μB": 0, "structure": "One As lies 0.21 Å inwards from a site of Ge, with 3 S at 2.28 Å.", "Bader_charges_e": ["As +0.94"], "one_electron_levels_in_the_gap_eV": {"HSE06": ["2.34: empty, 55% on Ge, 37% on S, 8% on As"], "r²SCAN+rVV10 with spin–orbit coupling": ["1.77 (×2): empty"]}, "charge_correction_eV": 0.66, "nearest_atoms": ["As 0.00 0.00 1.04", "S 0.00 0.76 -1.11", "S -1.72 -1.49 0.91", "S 1.72 -1.49 0.92", "S 1.76 3.06 0.97", "S -1.76 3.06 0.97", "Ge -3.57 0.17 1.24", "Ge 3.57 0.17 1.24"]}, {"charge": 0, "method": "HSE06", "net_spin_μB": 1, "structure": "One As lies 0.08 Å inwards and 0.32 Å sideways from a site of Ge, with 2 S at 2.25 and 2.27 Å. From it, that site's other neighbours are 1 S at 2.99 Å.", "largest_moments_μB": ["As 0.54", "S 0.15"], "Bader_charges_e": ["As +0.66"], "one_electron_levels_in_the_gap_eV": {"HSE06": ["0.56: up, filled, 42% on S, 40% on As, 18% on Ge", "1.93: down, empty, 39% on As, 35% on S, 26% on Ge"], "r²SCAN+rVV10 with spin–orbit coupling": ["0.75: filled", "1.58: empty"]}, "nearest_atoms": ["As 0.00 0.00 1.29", "S -0.19 0.65 -0.86", "S 1.49 -1.69 1.02", "S -2.17 -2.05 1.09", "Ge 3.27 -0.06 1.34", "S 1.54 3.05 1.05", "Ge -3.79 -0.39 1.45", "S -2.01 2.95 1.13"], "next_states_found": [{"higher_by_eV": {"HSE06": 0.03}, "net_spin_μB": 1, "structure": "One As lies 0.24 Å outwards and 0.24 Å sideways from a site of Ge, with 2 S at 2.26 Å. From it, that site's other neighbours are 1 S at 2.99 Å. The sheet bends by 0.2 Å across the cell."}]}, {"charge": -1, "method": "HSE06", "net_spin_μB": 0, "structure": "One As lies 0.63 Å sideways from a site of Ge, with 2 S at 2.28 and 2.30 Å and 1 Ge at 2.56 Å. From it, that site's other neighbours are 1 S at 3.38 Å. Of the host's atoms, these have drawn apart: Ge–S from 2.41 to 3.05 Å. The sheet bends by 0.3 Å across the cell.", "Bader_charges_e": ["As +0.40"], "one_electron_levels_in_the_gap_eV": {"HSE06": ["0.43: filled, 37% on S, 33% on Ge, 30% on As"], "r²SCAN+rVV10 with spin–orbit coupling": ["0.48 (×2): filled"]}, "charge_correction_eV": 0.65, "nearest_atoms": ["As 0.00 0.00 1.60", "S -0.44 0.61 -0.55", "S 1.14 -1.97 1.30", "Ge 2.56 -0.02 1.69", "S -2.50 -2.23 1.19", "S 1.20 3.13 1.15", "Ge -4.10 -0.61 1.60", "S -2.33 2.96 1.30", "Ge -2.35 2.08 -0.91", "S 2.88 0.64 -0.61"]}, {"charge": -2, "method": "HSE06", "net_spin_μB": 1, "structure": "One As lies 0.32 Å outwards and 0.61 Å sideways from a site of Ge, with 1 S at 2.25 Å and 1 Ge at 2.57 Å. From it, that site's other neighbours are 2 S at 3.34 and 3.45 Å. Of the host's atoms, these have drawn apart: Ge–S from 2.41 to 3.27 Å. The sheet bends by 0.6 Å across the cell.", "largest_moments_μB": ["As 0.69"], "Bader_charges_e": ["As +0.12"], "one_electron_levels_in_the_gap_eV": {"HSE06": ["0.44: up, filled, 42% on Ge, 36% on S, 22% on As", "0.66: up, filled, 51% on As, 33% on S, 16% on Ge", "0.54: down, filled, 42% on Ge, 34% on S, 24% on As", "2.34: down, empty, 36% on Ge, 35% on As, 29% on S"], "r²SCAN+rVV10 with spin–orbit coupling": ["0.45: filled", "0.53: filled", "0.74: filled", "1.86: empty"]}, "charge_correction_eV": 2.52, "nearest_atoms": ["As 0.00 0.00 2.11", "S -0.30 0.29 -0.10", "Ge 2.45 -0.77 2.11", "S -2.21 -2.51 1.25", "S 1.54 -2.89 1.46", "S 1.45 2.80 1.47", "S -2.14 2.71 1.51", "Ge -2.09 1.81 -0.70", "Ge 1.46 1.78 -0.73", "Ge -3.83 -0.94 1.71", "Ge 1.44 -2.85 -0.86", "S 3.04 0.15 -0.09"], "next_states_found": [{"higher_by_eV": {"HSE06": 0.13}, "net_spin_μB": 1, "structure": "One As lies 0.48 Å outwards and 0.76 Å sideways from a site of Ge, with 1 S at 2.28 Å and 1 Ge at 2.46 Å. From it, that site's other neighbours are 2 S at 3.00 and 3.43 Å. Of the host's atoms, these have drawn apart: Ge–S from 2.41 to 3.23 Å. The sheet bends by 0.4 Å across the cell."}]}], "lowest_neutral_shapes_of_the_search": [{"method": "r²SCAN+rVV10, roughly, in the small cell", "above_the_lowest_eV": 0.0, "net_spin_μB": 1, "structure": "One As lies 0.21 Å outwards and 0.23 Å sideways from a site of Ge, with 2 S at 2.27 Å. From it, that site's other neighbours are 1 S at 2.96 Å."}, {"method": "r²SCAN+rVV10, roughly, in the small cell", "above_the_lowest_eV": 0.02, "net_spin_μB": 1, "structure": "One As lies 0.09 Å inwards and 0.30 Å sideways from a site of Ge, with 2 S at 2.26 and 2.28 Å. From it, that site's other neighbours are 1 S at 2.92 Å."}, {"method": "r²SCAN+rVV10, roughly, in the small cell", "above_the_lowest_eV": 0.44, "net_spin_μB": 1, "structure": "One As lies 0.15 Å inwards and 0.29 Å sideways from a site of Ge, with 3 S at 2.21, 2.29 and 2.32 Å. Of the host's atoms, these have drawn apart: Ge–S from 2.41 to 3.02 Å."}], "run_times": ["r²SCAN+rVV10 single point in our DFT code (48 atoms): 17 s on 4 vCPUs (AMD EPYC).", "r²SCAN+rVV10 rough relaxations of the search, up to eight in turn, in our DFT code, 18 runs (48 atoms): 70 to 1,689 s each on 4 vCPUs (AMD EPYC 9755).", "relaxations with a learned potential, and not DFT (48 atoms): 5 s on one shared H100.", "r²SCAN+rVV10 single point in our DFT code, 6 runs (100 atoms): 32 to 122 s each on 16 vCPUs (AMD EPYC, AMD EPYC 9755, Intel Xeon, Intel Xeon 6975P-C).", "r²SCAN+rVV10 relaxation in our DFT code, 10 runs (100 atoms): 111 to 327 s each on 16 vCPUs (AMD EPYC 9755, Intel Xeon 6975P-C, Intel Xeon Platinum 8488C).", "HSE06 single point in our DFT code (100 atoms): 12 s on one H200.", "HSE06 relaxation in our DFT code, 13 runs (100 atoms): 12 to 38 s each on one H100.", "HSE06 search for a lower electronic state in our DFT code, 5 runs (100 atoms): 24 to 35 s each on one H100.", "r²SCAN+rVV10 search for a lower electronic state in our DFT code, 6 runs (100 atoms): 168 to 290 s each on 16 vCPUs (AMD EPYC 9755, Intel Xeon 6975P-C).", "screened hybrid single point in our DFT code (100 atoms): 23 s on one H200.", "screened hybrid single point with a search for a lower electronic state in our DFT code, 4 runs (100 atoms): 32 to 81 s each on one H100.", "rev-vdW-DF2 single point in our DFT code (100 atoms): 49 s on 16 vCPUs (Intel Xeon).", "rev-vdW-DF2 relaxation with a search for a lower electronic state in our DFT code, 4 runs (100 atoms): 94 to 332 s each on 16 vCPUs (AMD EPYC 9755).", "r²SCAN+rVV10 spin–orbit single point in our DFT code (100 atoms): 9 s on one H200.", "r²SCAN+rVV10 spin–orbit single point with a search for a lower electronic state in our DFT code, 4 runs (100 atoms): 11 to 27 s each on one H100."]}